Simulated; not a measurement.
{"formula": "Na2SO3", "space_group": "P-3", "property": "relaxed structure and ground state", "method": {"name": "RPBE", "program": "dft", "in_general": "The crystal is relaxed with density functional theory in a plane-wave PAW code, using RPBE, a GGA functional, with spin. DFT starts from a learned potential's guess (PET-MAD or PET-OMat) where that lies near the starting structure, and from the starting structure too where the guess goes far. A few collinear magnetic orders are tried wherever a moment survives, and the relaxation keeps the starting symmetry unless such an order lowers it. All this is at 0 K, for perfectly ordered crystals, without zero-point energy, spin–orbit coupling, a Hubbard U or long-range dispersion forces."}, "structure": {"cell": {"a": 5.634, "c": 6.459}, "sites": [["Na", "1a", 0, 0, 0], ["Na", "1b", 0, 0, 0.5], ["Na", "2d", "1/3", "2/3", 0.1667], ["S", "2d", "1/3", "2/3", 0.6731], ["O", "6g", 0.1206, 0.3859, 0.7691]], "relaxed_in": "RPBE", "starting_structure": "a calculated one from the Materials Project", "before_relaxation": {"space_group": "P-3", "cell": {"a": 5.523, "c": 6.199}, "sites": [["Na", "1a", 0, 0, 0], ["Na", "1b", 0, 0, 0.5], ["Na", "2d", "1/3", "2/3", 0.1659], ["S", "2d", "1/3", "2/3", 0.6649], ["O", "6g", 0.1208, 0.3823, 0.7652]]}}, "values": {"volume_Å3_per_atom": 14.8, "density_g_per_cm3": 2.36, "formation_energy_eV_per_atom": -1.537, "band_gap_eV": 4.9, "least_direct_gap_eV": 5.05, "magnetic_order": "none"}, "notes_on_the_results": {"notes": ["Relaxed Na₂SO₃: space group P-3, 12 atoms in the primitive cell, 14.80 Å³ per atom, 2.36 g/cm³", "Neighbours: Na1 has 6 O at 2.44 Å [NaO₆ octahedron, angles 86 to 94°]. Na2 has 6 O at 2.59 Å [NaO₆ octahedron, angles 80 to 100°]. Na3 has 9 O (3 at 2.46, 3 at 2.94 and 3 at 3.26 Å) and 2 S at 3.19 and 3.27 Å [3 more S at 3.41 Å]. S has 3 O at 1.56 Å and 2 Na at 3.19 and 3.27 Å. O has 1 S at 1.56 Å and 4 Na (3 at 2.44 to 2.59 and 1 at 2.94 Å). The shortest Na–Na distance is 3.23 Å.", "Formation energy: −1.537 eV per atom, from bcc Na (space group Im-3m), orthorhombic S₈ (space group Fddd) and O₂ molecules.", "Magnetism: no moments survive from a start with parallel spins.", "Band gap (RPBE): 4.90 eV, indirect, from A to a point near k = (0.33, 0.33, 0.12). The least direct gap is 5.05 eV, at A. Here k is in the reciprocal axes of the conventional cell."]}, "run_times": {"this_calculation": ["RPBE single point, 2 runs (12 atoms): 4 s (72 k-points, spin-polarised) and 14 s (294 k-points) on 4 vCPUs.", "RPBE relaxation, 2 runs (12 atoms): 4 s (4×4×4 k-mesh, 2 steps) and 6 s (72 k-points, 8 steps) on 4 vCPUs (AMD EPYC).", "RPBE single point with band energies, 2 runs (12 atoms, 4×4×4 k-mesh): 4 s (bands at 18 k-points) and 23 s (bands at 89 k-points) on 4 vCPUs.", "Together these used 3.7 vCPU-minutes."]}}